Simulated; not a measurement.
{"formula": "Ca3PdPt8", "space_group": "R-3m", "property": "optical response and colour of a metal", "method": {"name": "r²SCAN", "program": "dft", "known_error": "In our tests on 21 metals, its reflectance near 633 nm missed the measured one by 4 percentage points in the median, but by 19 to 28 in copper, TiN and AuAl₂, and in an earlier test by 38 in VN."}, "notes": ["The spectrum is that of independent particles, without local fields or spin–orbit coupling. The free electrons' damping isn't calculated, but taken as 0.1 eV. The transitions between bands are smeared by 0.1 eV, and their lifetimes, which would smooth peaks and dips, are left out.", "A reflectance is a flat surface's at normal incidence, and the colour is that of its mirror reflection in daylight. They and ε are means over polarisations. The film is free-standing and has that mean ε, and the sunlight is AM1.5G. The sphere is far smaller than the wavelength, and a value for a range is a mean over photon energy.", "The lowest plasmon is taken as the first energy at which ε₁ rises through zero with an ε₂ under 2, or under 5 if that zero is sharp."], "caution": "The crystal's structure or ground state is in some doubt; see the notes after the results.", "structure": {"cell": {"a": 5.377, "c": 26.392}, "sites": [["Ca", "3a", 0, 0, 0], ["Ca", "6c", 0, 0, 0.1404], ["Pd", "3b", 0, 0, 0.5], ["Pt", "6c", 0, 0, 0.3326], ["Pt", "18h", 0.1653, 0.8347, 0.2493]], "relaxed_in": "r²SCAN", "starting_structure": "a calculated one from the Open Quantum Materials Database"}, "values": {"unscreened_plasma_energy_of_free_electrons_eV": 3.6, "least_unscreened_plasma_energy_over_polarisations_eV": 2.42, "polarisation_of_plasmon_and_onset": "across c", "lowest_plasmon_eV": null, "interband_onset_eV": null, "reflectance_percent": {"450 nm": 54, "550 nm": 63, "633 nm": 64, "650 nm": 65}, "permittivity_at_633_nm": {"ε1": -10, "ε2": 22}, "interband_ε2": {"0.5 eV": 80, "0.75 eV": 48, "1 eV": 47, "1.25 eV": 36, "1.5 eV": 37, "2 eV": 21, "3 eV": 10, "5 eV": 5.5}, "plasmonic_quality_−ε1/ε2_at_633_nm": 0.47, "colour_CIELAB": {"L*": 83, "a*": -2, "b*": 7, "C*": 7}, "sunlight_absorbed_by_an_opaque_piece_percent": 35, "daylight_through_a_10_nm_film_percent": 23, "width_of_hyperbolic_range_eV": 0.0, "absorption_of_a_small_sphere_in_water_um2_per_um3": {"400 to 700 nm": 18, "700 to 1350 nm": 3.9}, "mean_interband_ε2_from_800_to_2500_nm": 46}, "ground_state": {"method": "r²SCAN", "program": "dft", "energy_above_hull_meV_per_atom": 38, "magnetic_order": "none"}, "notes_on_the_results": {"notes": ["The free electrons' plasma energy is 3.60 eV (4.1 across c and 2.4 along c). The plasmon is given for light polarised across c, where the crystal conducts best. That polarisation's ε₁ first rises through zero at 7.41 eV, but with an ε₂ of 3.5 that is too damped to count as a plasmon. With such a loss a zero counts only if its width is under a fifth of its energy, and this one's width is 4.95 eV. That polarisation has no plasmon up to 24 eV.", "For light polarised across c, the ε₂ of the transitions between bands is already over 1 at 0.3 eV, the lowest energy that is looked at, so no onset is given.", "At 633 nm, by axis, ε is −7.1 + 19i across c and −17 + 29i along c. Depending on the polarisation, it reflects 61% across c and 71% along c, a contrast of 10 points.", "The absorption of a small sphere of it in water has no strong, clear peak between 0.5 and 5 eV, but rises to 87 μm² per μm³ by 5 eV. The sphere's plasmon needs ε₁ near −3.5 and a small ε₂.", "From 6.60 eV to 7.41 eV, ε₁ is negative for one polarisation and positive for another, and that is the widest of several such stretches. But to count as hyperbolic it has to be larger in size than ε₂ in both, and no such range is 0.05 eV wide. Within that stretch it comes nearest at 7.15 eV, where ε is −0.28 + 3.8i across c and 0.28 + 3.8i along c.", "The remaining notes are on the crystal's structure and ground state.", "Another structure of this formula, one from Alexandria in space group R3m, lies 26 meV per atom below the crystal."]}, "run_times": {"this_property": ["r²SCAN single point with independent-particle optics (12 atoms, 256 k-points, 223 bands, k·p interpolation between the k-points): 1.8 min on 4 vCPUs (Intel Xeon)."]}}